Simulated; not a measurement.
{"formula": "TeO2", "space_group": "Pmc2_1", "property": "Bader charges", "method": {"name": "r²SCAN+rVV10, with Bader's analysis of the density", "program": "our DFT code", "known_error": "In our tests on over 100 crystals, our DFT code's and VASP's mean charges of an element differed by 0.01 e in the median, and by about 0.3 e at most, in perchlorates, where our DFT code's match a calculation with all the electrons."}, "notes": ["A Bader charge is not an oxidation state: in a salt it's usually smaller, and in an alloy it also counts how the atoms share the space.", "Our own script averages the atoms' charges, and gives any maximum of the density on a bond between two like atoms of a non-metal or metalloid to those atoms.", "The values leave out spin–orbit coupling.", "The remaining notes are on the crystal's structure and ground state.", "The gap in r²SCAN+rVV10 is typically 20 to 30% too narrow, by our tests."], "values": {"mean_charges_e": {"Te": 2.41, "O": -1.2}, "mean_basin_volumes_Å3": {"Te": 17.1, "O": 14.0}}, "structure": {"cell": {"a": 5.342, "b": 4.349, "c": 7.773}, "sites": [["Te", "2a", 0, 0.1172, 0], ["Te", "2b", 0.5, 0.2818, 0.3622], ["O", "2a", 0, 0.2174, 0.2323], ["O", "2b", 0.5, 0.3068, 0.921], ["O", "4c", 0.2494, 0.2017, 0.5375]], "relaxed_in": "r²SCAN+rVV10", "starting_structure": "a calculated one from the Alexandria database"}, "ground_state": {"method": "r²SCAN+rVV10", "program": "our DFT code", "energy_above_hull_meV_per_atom": 41, "magnetic_order": "none"}, "notes_on_the_results": {"notes": ["The remaining notes are on the crystal's structure and ground state.", "The crystal lies 41 meV per atom above another structure of this formula, a measured one (COD 1530871) in space group P4_32_12, whose strongest bonds, judged by their lengths, form a three-dimensional network."]}, "run_times": {"this_property": ["Our DFT code, r²SCAN+rVV10 single point with Bader charges (12 atoms, 224 k-points): 24 s on 4 vCPUs (AMD EPYC)."]}}